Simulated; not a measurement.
{"property": "adsorption energy", "adsorbate": "MeOH", "adsorbate_name": "methanol", "adsorbate_formula": "CH4O", "surface": "bare monoclinic ZrO₂(001)", "series": ["Adsorption of water and the alcohols, ROH, on bare monoclinic ZrO₂(001), changing the group R", "Adsorption of MeOH on monoclinic ZrO₂(001), changing how the surface is ended"], "definition": "The energy of the slab with one adsorbate, less those of the relaxed clean slab and the free adsorbate, so that a negative one means binding. It has no zero-point, thermal or spin–orbit term.", "method": "Plane-wave PAW DFT, with a dipole correction and Gaussian smearing of 0.01 eV, extrapolated to none. r²SCAN+rVV10 relaxed the slabs at a cutoff of 570 eV with the Γ point. rev-vdW-DF2, RPBE-D3, HSE06-D3 and ωB97M-V are self-consistent single points on those structures, at 510 eV (570 for ωB97M-V). D3 is the dftd3 library's, with zero damping for RPBE and Becke–Johnson damping for HSE06. The free adsorbate is in a box, at Γ. The DFT code's cutoffs are the middle of a smooth edge, and its single points have its search for lower electronic states. The slab's runs have no spin, and that with the adsorbate was tested for a magnetic state.", "slab": "The slab was cut from the bulk crystal, with 4 trilayers, of which the lowest is held. Its back is bare and relaxed. Its cell has 64 O and 32 Zr, and one adsorbate on one side, which is 0.93 per nm².", "search": "The learned potential PET-MAD with D3 proposed poses from 80 starts and 48 further moves, and a second search proposed other sites for a product. DFT took a few steps in 10 trials, and went on to relax 7. The search was for the whole molecule, and didn't look for its reactions, whose products may lie much lower. Starts were put in contact, so a barrier may lie between the gas and a structure here.", "known_errors": "Against 25 measured energies of small molecules on bare MgO, TiO₂ and ZnO, r²SCAN+rVV10 passed our check. It missed them by 0.12 eV on average (20% of their mean), always binding too strongly, and changes between like cases by 0.08 eV (23%). The other methods' errors in the energies were 9% in rev-vdW-DF2, 17% in RPBE-D3, 24% in HSE06-D3 and 19% in ωB97M-V. In 76 adsorptions of molecules on silicon and, less often, its oxide and nitride, mostly weak ones, the mean differences from our values corrected to CCSD(T) were 8% (0.05 eV) for r²SCAN+rVV10, 10% for rev-vdW-DF2, 12% for ωB97M-V, 15% for RPBE-D3 and 17% for HSE06-D3. In 70 random cases, two searches that were at least as thorough as this one differed by over 0.05 eV in five (by up to 1.2 eV, or about 50%), and in a sixth only one of them found a minimum with the molecule whole. So a lower structure is missed in a few per cent or more. In 25 cases, 1.3 to 2 times the area moved the energy by 0.02 eV on average (1%), and 0.19 at most. In 27 cases on nine crystalline faces, a slab half as thick again moved it by 0.01 eV on average (1%) and 0.08 at most, but on rutile TiO₂(110) the thickness moved it by up to 0.3 eV (12%).", "notes": ["The energies here count from a higher, metastable form."], "adsorption_energy_eV": {"r²SCAN+rVV10": -1.7, "rev-vdW-DF2": -1.51, "RPBE-D3": -1.21, "HSE06-D3": -1.61, "ωB97M-V": -1.71}, "agreement": "The 5 functionals agree on the sign. They span 0.50 eV, or 29% of r²SCAN+rVV10's value.", "lower_product_from_another_start": {"about": "So in r²SCAN+rVV10 the whole adsorbate is at best metastable. The barrier to this wasn't calculated and may be high, and other products may lie lower.", "binding": "It is split into CH3O (bonded to the surface's Zr) and H (bonded to the surface's O). Within the adsorbate 1 O–H bond opened.", "energy_from_the_same_zero_eV": {"r²SCAN+rVV10": -2.44, "rev-vdW-DF2": -2.15, "RPBE-D3": -1.83, "HSE06-D3": -2.42, "ωB97M-V": -2.53}}, "log10_of_the_desorption_rate_per_s": {"about": "Only an estimate, which takes the binding energy for the barrier. Its prefactor of 1e15 per second is assumed, and could be off by two or three powers of ten. Each 0.1 eV of error in the energy is about another, and r²SCAN+rVV10 mostly binds too strongly, so the true rate is probably higher, and may lie outside the range. A reaction may come first.", "150 °C": {"r²SCAN+rVV10": -5, "range_over_the_functionals": [-5, 1]}, "300 °C": {"r²SCAN+rVV10": 0, "range_over_the_functionals": [0, 4]}}, "in_r²SCAN+rVV10": {"geometry": {"about": "A bond here is a distance within 0.4 Å of the sum of two covalent radii, or 0.3 Å with H.", "binding": "Its O is bonded to 2 Zr of the surface. It donates 1 hydrogen bond.", "bonds_to_the_surface": {"adsorbate O (which had bonds to 1 C and 1 H) to surface Zr (which had bonds to 5 O)": {"ang": [2.35], "bond_index_ICOBI": [0.26]}, "adsorbate O (which had bonds to 1 C and 1 H) to surface Zr (which had bonds to 6 O)": {"ang": [2.48], "bond_index_ICOBI": [0.19]}}, "hydrogen_bonds_ang": [{"adsorbate O–H···O": 1.67}], "height_of_its_lowest_O_over_the_outermost_O_ang": 0.81, "its_most_changed_bonds_free_and_adsorbed_ang": {"O–H": [[0.96, 1.009]], "C–O": [[1.42, 1.449]], "C–H": [[1.095, 1.084], [1.095, 1.089], [1.088, 1.09]]}, "angles_free_and_adsorbed_deg": {"at its bonded O": [[108.1], [110.6]]}, "largest_move_in_the_slab_but_for_H_ang": {"O": 0.14}, "shortest_distance_to_its_periodic_images_ang": 8.34}, "parts_of_the_energy_eV": {"straining_the_slab": 0.27, "straining_the_adsorbate": 0.1, "joining_the_two_in_those_shapes": -2.07}, "rVV10's_term_within_the_whole_eV": -0.23, "bader_charges_e": {"net_on_the_adsorbate's_atoms": 0.02, "at_its_closest_bonds_before_and_after": {"surface Zr (which had bonds to 5 O)": [2.61, 2.65], "adsorbate O (which had bonds to 1 C and 1 H)": [-1.11, -1.24], "surface Zr (which had bonds to 6 O)": [2.63, 2.64]}}, "dipole_of_the_free_adsorbate_debye": 1.6, "shift_of_the_vacuum_level_on_adsorption_eV": -0.69, "vibrations": {"about": "Harmonic and unscaled. The slab is fixed but for atoms bonded to the adsorbate (unless 6.5 or more times as heavy as their partner), so some modes are partly the slab's. The zero-point change is with all of it fixed. The adsorbed list has only modes with over 12% of their kinetic energy on the adsorbate. Modes against the surface are rough, and those under 100 cm⁻¹ aren't listed.", "free_per_cm": [3829, 3113, 3035, 2982, 1507, 1494, 1472, 1373, 1172, 1082, 1041, 301], "adsorbed_per_cm": [3179, 3127, 3043, 2942, 1500, 1482, 1454, 1429, 1182, 1152, 995, 806, 350, 300, 284, 268, 234, 206, 187, 123, 121, 109], "change_of_zero_point_energy_on_adsorption_eV": 0.06}, "other_relaxed_structures": [{"binding": "Its O is bonded to 2 Zr of the surface. It donates 1 hydrogen bond.", "closest_bonds": ["adsorbate O (which had bonds to 1 C and 1 H) to surface Zr (which had bonds to 5 O), 2.39 Å", "adsorbate O (which had bonds to 1 C and 1 H) to surface Zr (which had bonds to 6 O), 2.67 Å"], "energy_from_the_same_zero_eV": -1.33}], "structure": {"about": "In Å, from the slab's nearest atom, with z along the outward normal.", "cell_ang": [[10.255, 0.0, 0.0], [0.0, 10.464, 0.0], [0.0, 0.0, 27.0]], "adsorbate": ["C -0.46 2.81 1.93", "O 0.13 2.42 0.66", "H -0.93 3.77 1.77", "H -1.20 2.06 2.22", "H 0.33 2.88 2.68", "H 0.43 1.46 0.69"], "nearest_atoms_of_the_slab": ["O 0.00 0.00 0.00", "Zr 1.16 3.86 -0.89", "O -0.07 5.21 -0.03", "Zr -1.27 1.38 -1.10", "O 0.33 2.38 -2.09", "O 2.80 2.62 -0.33", "O -2.56 2.65 -0.27", "Zr 1.18 -1.31 -0.95", "O 2.47 -0.06 -1.73", "O 0.07 -0.32 -2.64"]}}, "orbital_levels_from_the_vacuum_eV": {"about": "A thin slab's edges differ from a thick crystal's, and may be those of either face. An empty level within 1.2 eV of the vacuum is left out.", "r²SCAN+rVV10": {"clean_slab_over_the_whole_zone": {"highest_filled": -7.34, "lowest_empty": -3.36}, "free_adsorbate": {"highest_filled": -6.6}, "with_the_adsorbate_on_the_mesh": {"highest_filled": -6.66, "lowest_empty": -2.66, "shares_of_those_on_the_adsorbate": [0.0, 0.0]}}, "HSE06": {"clean_slab_over_the_whole_zone": {"highest_filled": -8.05, "lowest_empty": -2.99}, "free_adsorbate": {"highest_filled": -7.58}, "with_the_adsorbate_on_the_mesh": {"highest_filled": -7.36, "lowest_empty": -2.28, "shares_of_those_on_the_adsorbate": [0.0, 0.0]}}}, "runs_below": "They are those on the slab with its adsorbate, and any that ran out of memory. The references' had like inputs, and are left out with their warnings. The first steps were stopped after six on purpose, which the DFT code can call a failure.", "run_times": ["search for poses with the learned potential PET-MAD-S 1.6.0 and D3 (102 atoms): 835 s on 16 vCPUs (Intel Xeon).", "r²SCAN+rVV10 first steps from several poses in the DFT code, 3 runs (102 atoms): 460 to 944 s each on 8 vCPUs (Intel Xeon).", "r²SCAN+rVV10 relaxation, 7 runs (102 atoms): 50 to 379 s each on 8 vCPUs (AMD EPYC, Intel Xeon).", "relaxations with a learned potential, and not DFT (102 atoms): 36 s on one shared H100.", "r²SCAN+rVV10 forces at displaced structures, for vibrations, in the DFT code (102 atoms): 837 s on 8 vCPUs (AMD EPYC).", "r²SCAN+rVV10 single point, 3 runs (102 atoms): 107 to 282 s each on 8 vCPUs (AMD EPYC, Intel Xeon).", "rev-vdW-DF2 and RPBE single points, 2 runs (102 atoms): 84 to 132 s each on 8 vCPUs (Intel Xeon).", "HSE06 single point, 2 runs (102 atoms): 483 to 631 s each on 8 vCPUs (Intel Xeon).", "ωB97M-V single point, 2 runs (102 atoms): 1,223 to 2,003 s each on 8 vCPUs (AMD EPYC, Intel Xeon)."]}